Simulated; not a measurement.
{"film": "amorphous In–Ga–Zn oxide (In:Ga:Zn = 3:1:2)", "defect": "one added H", "method": "Plane-wave PAW DFT in VASP 6.6.1, with the potentials In_d, Ga_d_GW, Zn, O and H, at 450 eV, in a periodic amorphous cell of about 72 metal atoms, made self-consistent at the one k-point (¼, ¼, ¼). Each run begins with a rough one in PBEsol, which in a charged cell gives a BRMIX warning, as it starts from neutral atoms. Every run is a single point at a structure that r²SCAN relaxed in our DFT code, in a cell that a learned potential had quenched. A defect's structure is a minimum from a search about one site. It needn't be the lowest there, nor its charge the stable one. The cell has one defect for about 100 O, and a uniform background cancels any charge. Its O are matched to the perfect film's by the least movement, which also names any vacant site, and a distance from the defect is from the nearest of that site and its H. r²SCAN and LAK are meta-GGAs, and HSE06 is a screened hybrid. A shift is a core electron's binding energy, as XPS sees it, less its element's mean in the perfect cell. An initial-state shift has no hole, and is that of the depth of r²SCAN's 1s level, for the metals too. A shift with the hole comes from the cost in total energy of taking an electron from one atom's O 1s, In 3d, Ga 2p or Zn 2p shell and out of the cell, while the valence electrons relax, without spin, and the atoms and the other core electrons are held. That cost less the 1s level's depth is set against its mean over eight O, or two atoms of that metal, drawn at random from the perfect cell, and the difference is added to the initial-state shift. A defect's cell is aligned with the perfect one on the levels of the half of the atoms that lie furthest from the defect. The atoms described are any hydroxyl's O, the nearest metal to any H on metal and, where electrons are trapped, the nearby metal or pair of metals whose spheres gain most s electrons in r²SCAN. Beside an H, those must also match the metals that hold the electrons in our DFT code. If that leaves no O or no metal, the most changed one is added, which is that within 4 Å whose 1s level the defect moves most, up or down. In, Ga and Zn count as bonded to O within 2.65, 2.35 and 2.5 Å, and to H within 2.45, 2.2 and 2.25, and H to O within 1.3.", "film's_making": "The film is modelled by 7 cubic, periodic and stoichiometric cells of 168 atoms, with no surface and no hydrogen of their own. A learned potential cooled each from a melt, at 10 K/ps from 1,900 to 700 K, at no pressure. 1 more of this film's cells was dropped for beginning to crystallise. r²SCAN relaxed the cells to zero pressure, though a cube keeps a shear stress of about 1 GPa, and aged them: it put a vacancy (neutral, and +2) or a proton at each O, or a hydride beside each metal atom, relaxed, undid that and relaxed again, and kept any form that was over 0.04 eV lower with no O–O or metal–metal bond. A wider search can still find lower ones. A sputtered or ALD film isn't made so, and its structure may differ.", "known_errors": "An initial-state shift can have the wrong sign beside a defect: in our first 450 or so defects, r²SCAN's hole added 0.4 to 1.0 eV at a hydroxyl, and took 0.3 to 1.0 eV from a metal with trapped electrons, 0.2 ± 0.1 from a hydride's metal and 0.1 ± 0.2 from an O beside a vacancy. Beside a charged defect that was alone, with no free carriers, the shifts would be roughly 0.2 eV higher for each positive charge and lower for each negative one, which can be 100% of them, and that isn't added. The few drawn atoms leave the zero of the shifts with a hole unsure by about 0.04 eV, or 8% of a shift of 0.5 eV. In five defects' cells, a cutoff of 600 eV or four k-points moved r²SCAN's shifts by at most 0.01 eV, or 2% of their mean size. Between gases, such shifts were within about 5% of those of PySCF with all electrons, though each metal had only two or three gases. No larger cell was tried, and no second code has repeated a film.", "lab_check": "Against hydroxyls' measured O 1s shifts in eight crystalline hydroxides and oxyhydroxides, r²SCAN's were 14% (0.16 eV) off on average, mostly too small, which passes our bar of 25%. LAK's and HSE06's were 12% off. In amorphous InGaZnO₄, ZnGa₂O₄ and ZnAl₂O₄, seven separations of O 1s from a metal's line, less the same in that metal's own oxide, were 92% (0.23 eV) off in r²SCAN, which misses that bar, though the sources themselves scatter by 0.1 to 0.3 eV. The shifts of metal–metal bonds in GaSe and InSe had the right sign and were 33% too small, but are too few for a test. No shift at a vacancy or a hydride was checked.", "series": "XPS shifts: added H atoms in amorphous In–Ga–Zn oxide (In:Ga:Zn = 3:1:2)", "cell": {"name": "cell 4, site 155", "atoms_with_no_defect": "In36 Ga12 Zn24 O96", "side_Å": 12.93, "film's_density_g/cm³": 6.19}, "charge": "−1", "hydrogen_is": "a hydroxyl", "atoms_within_4_Å_of_the_defect_or_described_below,_by_their_numbers_in_this_cell,_xyz_in_Å": "H 168: 0.00 0.00 0.00; O 145: -0.29 -0.76 0.55; O 160: 0.39 1.78 -0.86; O 155: -0.30 -1.03 -2.29; In 26: -1.93 0.06 1.72; In 1: -1.19 -2.24 -0.78; In 25: 1.09 0.79 -2.64; In 22: -1.57 2.17 -1.38; In 17: 2.93 -0.52 0.71; O 117: -2.52 1.67 0.53; O 122: 2.27 0.86 1.94; O 124: 2.88 0.19 -1.40; O 152: -0.49 0.78 3.09; O 107: -3.05 -1.15 -0.10; In 0: 0.67 2.38 2.16; Zn 54: 0.23 -0.97 3.53; O 106: -2.78 0.79 -2.40; O 80: -0.20 -3.92 0.02; O 112: -0.01 -2.70 2.85; O 143: -0.63 1.91 -3.41; In 11: 1.10 3.92 -0.15", "about_this_form": ["This form is a minimum in r²SCAN, but not in HSE06. Relaxing it in HSE06 in our DFT code led to another structure, with a move of 0.7 Å and a formation energy about 0.1 eV lower. All values here, HSE06's included, are at r²SCAN's structure.", "In r²SCAN this form's highest filled level lies over the conduction edge or within 0.3 eV of it, so in a larger cell the band may take its electrons.", "Its H is bonded as at charge +1, and metals nearby trap the two further electrons. Except in Ga-rich films with no In, such forms nearly always lie over their site's form at +1 in HSE06, even with the Fermi level at the conduction edge.", "The film doesn't go back once this defect is undone, so its changes include a lasting rearrangement."], "atoms": [{"line": "O 1s of atom 145", "is": "a hydroxyl's O", "neighbours_(and_how_many_O_each_metal_has)": "In at 2.17 Å (6 O), In at 2.19 Å (5 O); H at 0.981 Å", "from_the_defect_Å": 0.98, "in_the_perfect_film": "In at 2.11 Å (5 O), In at 2.13 Å (5 O), In at 2.15 Å (4 O)", "moved_from_there_Å": 0.31, "initial-state_shift_in_r²SCAN_eV": 0.47, "of_which_the_change_from_the_perfect_film_eV": 0.31, "shift_with_the_hole_eV": {"r²SCAN": 1.06, "LAK": 1.2, "HSE06": 1.07}}, {"line": "In 3d of atom 0", "is": "a metal with a share of the trapped electrons", "neighbours": "O at 2.10, 2.19, 2.22 and 2.34 Å; nearest metal In at 2.81 Å", "from_the_defect_Å": 3.29, "in_the_perfect_film": "O at 2.02, 2.08, 2.14, 2.19 and 2.25 Å; nearest metal Zn at 3.03 Å", "moved_from_there_Å": 0.33, "s_electrons_gained_in_r²SCAN": 0.11, "initial-state_shift_in_r²SCAN_eV": -0.07, "of_which_the_change_from_the_perfect_film_eV": 0.26, "shift_with_the_hole_eV": {"r²SCAN": -0.73, "LAK": -0.79, "HSE06": -0.83}}, {"line": "In 3d of atom 11", "is": "a metal with a share of the trapped electrons", "neighbours": "O at 2.16, 2.20, 2.30 and 2.37 Å; nearest metal In at 2.81 Å", "from_the_defect_Å": 4.07, "in_the_perfect_film": "O at 2.04, 2.05, 2.13, 2.26 and 2.26 Å; nearest metal Zn at 2.77 Å", "moved_from_there_Å": 0.44, "s_electrons_gained_in_r²SCAN": 0.1, "initial-state_shift_in_r²SCAN_eV": 0.2, "of_which_the_change_from_the_perfect_film_eV": 0.47, "shift_with_the_hole_eV": {"r²SCAN": -0.45, "LAK": -0.49, "HSE06": -0.56}}], "other_atoms_within_4_Å": {"columns": "the atom (and its neighbours), its distance from the defect in Å, its initial-state shift in r²SCAN, and the change in that from the perfect film, in eV", "rows": ["O 160 (In3) 2.01 -0.40 0.01", "O 155 (In3Zn) 2.53 -0.05 -0.69", "In 26 (6 O, was 5 O) 2.59 0.40 0.10", "In 1 (5 O) 2.65 0.14 -0.29", "In 25 (6 O, was 5 O) 2.96 -0.09 0.05", "In 22 (5 O) 3.01 -0.14 0.30", "In 17 (4 O) 3.06 0.41 0.04", "O 117 (In2Ga) 3.07 0.18 -0.01", "O 122 (In3) 3.11 -0.41 0.11", "O 124 (In3Zn) 3.20 0.42 -0.19", "O 152 (In3Zn) 3.23 -0.05 -0.29", "O 107 (In3Ga) 3.26 0.48 -0.12", "Zn 54 (4 O) 3.67 -0.08 -0.10", "O 106 (In2Ga) 3.76 -0.12 -0.27", "O 80 (In2Ga) 3.92 -0.11 -0.24", "O 112 (InGaZn) 3.92 -0.16 -0.24", "O 143 (In3Ga, was In2Zn) 3.95 -0.45 0.48"]}, "initial-state_shifts_in_r²SCAN_of_the_cell's_95_O_other_than_a_hydroxyl's": {"mean_change_from_the_perfect_film_of_the_11_within_4_Å_eV": -0.13, "greatest_eV": {"here": 1.08, "at_the_same_sites_in_the_perfect_film": 1.11}, "number_over_+0.8_eV": {"here": 2, "at_the_same_sites_in_the_perfect_film": 3}}, "rough_addition_to_the_shifts_beside_the_defect_if_it_were_alone,_with_no_background_or_free_carriers,_as_a_point_charge_in_the_film's_calculated_static_permittivity_eV": -0.19, "mean_seconds_for_one_hole_on_16_vCPUs,_with_the_last_two_starting_from_r²SCAN's_orbitals": {"the start in PBEsol": 314, "r²SCAN": 518, "LAK": 621, "HSE06": 2835}, "run_times": ["r²SCAN ground state, with core levels and field gradients, in VASP, 2 runs (168 to 169 atoms): 906 to 1,009 s each on 16 vCPUs (AMD EPYC, Intel Xeon).", "single points with a core hole in r²SCAN, then LAK, then HSE06, in VASP, 3 runs (169 atoms): 3,468 to 5,526 s each on 16 vCPUs (AMD EPYC, Intel Xeon).", "LAK ground state, with core levels and field gradients, in VASP (169 atoms): 826 s on 16 vCPUs (Intel Xeon).", "HSE06 ground state, with core levels and field gradients, in VASP (169 atoms): 3,585 s on 16 vCPUs (AMD EPYC)."]}